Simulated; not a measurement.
{"formula": "RbMg(CO3)F", "space_group": "P-62m", "property": "band gap under pressure", "method": {"name": "r²SCAN, from cells of slightly less and more volume with the shape and atoms relaxed, at 0 K", "program": "dft", "known_error": "In our tests of r²SCAN on nine mostly stiff crystals without moments, the gap's dE/d ln V was on average 1.0 eV from the measured one and its dE/dP 7 meV per GPa, though a soft crystal's error per GPa can be many times that."}, "notes": ["The remaining notes are on the crystal's structure and ground state.", "The gap in r²SCAN is typically 20 to 30% too narrow, by our tests."], "structure": {"cell": {"a": 9.017, "c": 3.934}, "sites": [["Rb", "3f", 0.3846, 0, 0], ["Mg", "3g", 0.7211, 0, 0.5], ["C", "1b", 0, 0, 0.5], ["C", "2d", "1/3", "2/3", 0.5], ["O", "3g", 0.1425, 0, 0.5], ["O", "6k", 0.2012, 0.6849, 0.5], ["F", "3f", 0.7233, 0, 0]], "relaxed_in": "r²SCAN", "starting_structure": "a measured one from the Crystallography Open Database"}, "values": {"gap_slope_with_pressure_meV_per_GPa": 67.1, "gap_slope_with_log_volume_eV": -4.65, "least_direct_gap_slope_with_log_volume_eV": -4.75, "hydrostatic_bulk_modulus_GPa": 69.3}, "ground_state": {"method": "r²SCAN", "program": "dft", "energy_above_hull_meV_per_atom": 0, "band_gap_eV": 5.58, "magnetic_order": "none"}, "notes_on_the_results": {"notes": ["With 2% less and more volume (steps of 0.02 in ln V), and the shape and atoms relaxed, the pressure changes by +1.45 and −1.32 GPa, which is a bulk modulus of 69.3 GPa. Each 1% of volume changes a by 0.26% and c by 0.48%.", "The r²SCAN gap changes by +92 meV when squeezed and by −94 meV when stretched, so dE/d ln V is −4.65 eV and dE/dP is 67.1 meV per GPa.", "The least direct gap changes by +94 meV when squeezed and by −96 meV when stretched, so its dE/d ln V is −4.75 eV and its dE/dP is 68.4 meV per GPa."]}, "run_times": {"this_property": ["r²SCAN relaxation in a fixed cell, 5 runs (21 atoms, 160 k-points): from 11 s (1 step) to 40 s (6 steps) on 16 vCPUs (AMD EPYC), summing to 1.8 min.", "r²SCAN single point with band energies, 3 runs (21 atoms, 54 k-points, bands at 28 k-points): 25 to 28 s each on 4 vCPUs (AMD EPYC), summing to 81 s.", "Together these used 34 vCPU-minutes."]}}